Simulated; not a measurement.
{"formula": "La2Zn5Ge3", "space_group": "Ibam", "property": "relaxed structure and formation energy", "method": {"name": "r²SCAN", "program": "dft", "known_error": "On alloys and other crystals with few anions or none in our tests, it missed measured formation enthalpies by 0.05 eV per atom and volumes by 1.5% on average. Its competing phases and elements may have used any of our builds. Put on one zero, their energies agreed within 0.13 meV per atom in nine of ten, but about one magnetic run in fifty ended in another state."}, "notes": ["A learned potential took the relaxation's first steps, and DFT finished it. No distortion of lower symmetry was looked for, except any that an order of spins or orbitals brings, so the crystal may be unstable against one.", "The hull is built from a list of measured and predicted phases of these elements, in the same method. Most of those were relaxed by a learned potential and then loosely by DFT, which in a few left the potential's cell as it was.", "The states at the Fermi level are averaged over about 0.1 eV.", "A label such as Zn1 counts that element's sites, in the structure's order.", "The formation energy is relative to double hcp La, hcp Zn and diamond Ge.", "Our list of phases has no other structure of this formula, so none was compared."], "values": {"formation_energy_eV_per_atom": -0.537, "energy_above_hull_meV_per_atom": 12, "cohesive_energy_eV_per_atom": 3.22, "band_gap_eV": 0.0, "states_at_fermi_level_per_eV_per_atom": 0.24, "unenhanced_sommerfeld_coefficient_mJ_per_K2_per_mol_of_atoms": 0.57, "density_g_per_cm3": 7.03, "volume_Å3_per_atom": 19.43, "magnetic_order": "none", "dimensions_of_bonding": 3, "is_polar": false, "nearest_neighbours_Å": {"Zn–Ge": 2.48, "Zn–Zn": 2.53, "La–Ge": 3.24}, "neighbours": {"La": "6 Ge at 3.24 to 3.32 Å and 10 Zn at 3.28 to 3.48 Å", "Zn1": "4 Ge at 2.58 Å, 4 Zn (2 at 2.86 and 2 at 3.04 Å) and 4 La at 3.48 Å", "Zn2": "5 Zn (2 at 2.53, 1 at 2.86 and 2 at 3.04 Å), 2 Ge at 2.55 Å and 4 La (2 at 3.39 and 2 at 3.40 Å) [1 more Ge at 3.31 Å]", "Zn3": "3 Ge (1 at 2.48 and 2 at 2.58 Å), 2 Zn at 2.53 Å and 4 La (2 at 3.28, 1 at 3.31 and 1 at 3.45 Å)", "Ge1": "4 Zn at 2.58 Å, 2 Ge at 3.04 Å and 4 La at 3.27 Å", "Ge2": "5 Zn (1 at 2.48, 2 at 2.55 and 2 at 2.58 Å) and 4 La (1 at 3.24, 2 at 3.28 and 1 at 3.32 Å)"}, "lowest_mixture_of_other_formulas": [{"formula": "La2Zn6Ge3", "space_group": "P-62m", "share_of_atoms": 0.767, "formation_energy_eV_per_atom": -0.513, "structure_is_from": "the Materials Project"}, {"formula": "La3Zn4Ge4", "space_group": "Immm", "share_of_atoms": 0.2, "formation_energy_eV_per_atom": -0.694, "structure_is_from": "OQMD"}, {"formula": "La2Zn3Ge6", "space_group": "Cmcm", "share_of_atoms": 0.033, "formation_energy_eV_per_atom": -0.484, "structure_is_from": "the Materials Project"}], "energy_above_that_mixture_meV_per_atom": 12}, "structure": {"cell": {"a": 10.367, "b": 12.342, "c": 6.075}, "sites": [["La", "8j", 0.2366, 0.3758, 0], ["Zn", "4a", 0, 0, 0.25], ["Zn", "8g", 0, 0.232, 0.25], ["Zn", "8j", 0.1176, 0.6372, 0], ["Ge", "4b", 0.5, 0, 0.25], ["Ge", "8j", 0.1441, 0.1182, 0]], "relaxed_in": "r²SCAN", "before_relaxation": {"source": "a calculated one from the Alexandria database", "space_group": "Ibam", "cell": {"a": 10.463, "b": 12.45, "c": 6.096}, "sites": [["La", "8j", 0.2368, 0.376, 0], ["Zn", "4a", 0, 0, 0.25], ["Zn", "8g", 0, 0.2308, 0.25], ["Zn", "8j", 0.117, 0.6384, 0], ["Ge", "4b", 0.5, 0, 0.25], ["Ge", "8j", 0.1465, 0.1174, 0]]}}, "notes_on_the_results": {"notes": ["The relaxed crystal is itself among the listed phases, one from Alexandria.", "No lower state came from starting with parallel spins.", "Its electrons could fill whole bands, but these overlap the next by at least 0.92 eV."]}, "run_times": {"relaxation_and_ground_state": ["The learned potential PET-MAD, first guess at the structure, which DFT may not use (20 atoms): 15 s on 4 vCPUs (AMD EPYC).", "r²SCAN single point, 2 runs (20 atoms): 27 s (96 k-points, light settings) and 28 s (32 k-points, spin-polarised) on 4 vCPUs.", "r²SCAN single point, 3 runs (20 atoms): from 9 s (96 k-points, spin-polarised, light settings) to 22 s (256 k-points) on 16 vCPUs, summing to 44 s.", "r²SCAN relaxation, 2 runs (20 atoms): 16 s (96 k-points, 6 steps) and 26 s (256 k-points, 4 steps) on 16 vCPUs (AMD EPYC).", "r²SCAN single point with band energies (20 atoms, 144 k-points, bands at 122 k-points): 37 s on 16 vCPUs (AMD EPYC).", "Together these used 37 vCPU-minutes."]}}